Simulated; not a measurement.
{"what": "Modifying a surface, as before an etch: added HCl, on bare GaAs(110)", "coverage": "6 HCl molecules in the cell, which is 4.4 per nm², or 1 for each (1×1) cell of the unreconstructed face", "series": "The coverage changes, through 1, 3, 6, 9 and 12 in the cell.", "method": "Plane-wave PAW DFT in our DFT code, with a smooth cutoff centred on 570 eV, a Γ-centred 3×3 mesh, a dipole correction, and Gaussian smearing of 0.02 eV, extrapolated to zero. Slabs and gases were relaxed in r²SCAN+rVV10. RPBE, rev-vdW-DF2 and HSE06 are single points on the r²SCAN+rVV10 structures and lattice, and of those only rev-vdW-DF2 has dispersion. The cell keeps the untreated lattice, so a modified layer can be strained. Energies have no zero-point, thermal or spin–orbit terms, and none is a barrier. Each slab's energy had a search for lower electronic states, spin-polarised ones included (a lighter one in HSE06). Each gas is the lowest of a few shapes, in each functional's own lowest spin, which needn't be the measured ground state.", "starting_surface": "Ga₃₀As₃₀, over 135.3 Å². The slab was cut from the bulk crystal, with 5 atomic layers and a bare, relaxed back. The lowest 2 are held.", "search": "Basin hopping with short anneals, on the learned potentials PET-MAD-XS and PET-MAD-S (1.6), which have no spin, tried 14,876 structures, with the added atoms on the surface, in its bonds and beneath it. The lowest structures on like materials and with other added elements were also tried here, first on a learned potential. The surface's own atoms could move, but none was added or lost. A structure didn't count if a molecule had come off (but for a hydride that hydrogen bonds hold), if two like added atoms had bonded, if one lay among the held atoms, or if it stood over 6 Å above the starting top. DFT calculated 16 of them and relaxed 2, with PET-MAD-S choosing the optimiser's steps. The lowest in this cell needn't be the real surface's form, nor one that it can reach.", "known_errors": "This kind's check against measurements passed for structures, and missed for energies and levels. In r²SCAN+rVV10, 25 bond lengths of adatoms on metals, Si and Ge were off by a mean 1.3% (0.03 Å), and the commonest site was right in all 30 layers, though for I on Ni(100) the lowest structure was a rebuilt one, and not the measured overlayer. It overbound H, O, Cl and I on metals by a mean 12% of the bond to the free atom (0.41 eV in 14 cases, against a mark of 8%), and by 28% in the four with a halogen. On those 14, rev-vdW-DF2 erred by 12% and RPBE by 5%. They take the lowest calculated coverage, which can be below the measured one. In r²SCAN+rVV10, eight changes of a work function, ionisation energy or electron affinity were off by a mean 38% (0.51 eV, against a mark of 25%), and 11 of 12 measured signs were right. The largest error was 87% (2.6 eV), for O on diamond, where the search found a rebuilt layer that the real surface needn't have. No binding energy was checked on a semiconductor. Against nine measured enthalpies of reactions among main-group gases, the bare electronic energies were off by a mean 2% (0.16 eV) in r²SCAN+rVV10, 8% in RPBE, 5% in rev-vdW-DF2 and 2% in HSE06. Against four of tungsten's fluorides, which also lack spin–orbit coupling, r²SCAN+rVV10 overbound by a mean 7% (0.9 eV). Removal energies haven't been checked against measurements, and aren't etch rates. They can jump by several eV between coverages, with how well the hole heals. Of about 1,600 whose remaining atoms another calculation also reached, a fifth were over 10% lower with the rest in its lowest known form. RPBE's removal energies can be far below the others'. In one test each on Si, TiN and HfO₂, relaxing the slabs in RPBE at its own volume raised them by 1, 5 and 19% (up to 0.65 eV), which closed under a fifth of that difference. A second search, twice as hard and from another seed, ended over 0.05 eV a cell above or below the first in 3 of 78 plain overlayers, and in 33 of 76 rebuilt layers. Those 33 differed by a median 3% of the mean reaction energy (0.04 eV), and four by over 10%. On the same structures and one k-point, VASP differed from our DFT code by a mean 0.7% in both 173 reaction energies (0.01 eV) and 100 removal energies (0.03 eV).", "lowest_structure_in_r²SCAN+rVV10": "The added atoms lie on the surface, and break none of its back bonds. Still whole: 0 of the 6 HCl.", "reaction_energies_eV (negative is downhill)": [{"reaction": "HCl(g) → HCl(surface, split or whole)", "mean_from_the_starting_surface": {"r²SCAN+rVV10": -1.5, "RPBE": -0.81, "rev-vdW-DF2": -1.25, "HSE06": -1.22}, "methods_on_its_sign": "they agree", "mean_from_3_to_6_in_the_cell": {"r²SCAN+rVV10": -1.58, "RPBE": -0.84, "rev-vdW-DF2": -1.3, "HSE06": -1.29}}], "taking_off_an_atom": {"about": "The energy to take one atom of the surface into the gas, alone or with ligands from within 5 Å. PET-MAD-S ranked up to 12 unlike atoms that have enough within that reach, mostly with only their own and the nearest others, and DFT relaxed what the easiest of those left behind. That had no further search, so each value is an upper bound on its reaction's energy in this cell. A lone atom was taken from a modified site. Bonds and moves are net changes, since a like atom can drop into the hole. Only these products were tried.", "from_this_surface": [{"leaves_as": "GaCl(g)", "its_unpaired_electrons_in_r²SCAN+rVV10": 0, "energy_eV": {"r²SCAN+rVV10": 3.66, "RPBE": 1.99, "rev-vdW-DF2": 2.76, "HSE06": 3.12}, "methods_on_the_sign": "they agree", "bonds_cut": {"As–Ga": 3}, "net_bonds_gained_by_the_rest": {"As–As": 1}, "its_ligands": "It had 1 of its 1 ligand already.", "atoms_tried": 2, "largest_move_of_the_rest_Å": 1.96}, {"leaves_as": "GaCl₃(g)", "its_unpaired_electrons_in_r²SCAN+rVV10": 0, "energy_eV": {"r²SCAN+rVV10": 3.75, "RPBE": 1.94, "rev-vdW-DF2": 3.11, "HSE06": 3.02}, "methods_on_the_sign": "they agree", "bonds_cut": {"As–Ga": 3, "Ga–Cl": 2}, "its_ligands": "It had 1 of its 3 ligands, and took 2 from other atoms.", "atoms_tried": 1, "largest_move_of_the_rest_Å": 0.76}, {"leaves_as": "AsCl₃(g)", "its_unpaired_electrons_in_r²SCAN+rVV10": 0, "energy_eV": {"r²SCAN+rVV10": 6.29, "RPBE": 3.59, "rev-vdW-DF2": 4.82, "HSE06": 5.38}, "methods_on_the_sign": "they agree", "bonds_cut": {"As–Ga": 3, "As–H": 1, "Ga–Cl": 3}, "net_bonds_gained_by_the_rest": {"Ga–H": 1}, "its_ligands": "It had none of its 3 ligands, and took 3 from other atoms.", "atoms_tried": 1, "largest_move_of_the_rest_Å": 1.97}], "from_the_starting_surface": [{"leaves_as": "Ga(g)", "its_unpaired_electrons_in_r²SCAN+rVV10": 1, "energy_eV": {"r²SCAN+rVV10": 5.01, "RPBE": 3.89, "rev-vdW-DF2": 4.36, "HSE06": 4.7}, "methods_on_the_sign": "they agree", "bonds_cut": {"As–Ga": 3}, "net_bonds_gained_by_the_rest": {"As–As": 1}, "atoms_tried": 2, "largest_move_of_the_rest_Å": 1.27}]}, "the_modified_layer": {"about": "All in r²SCAN+rVV10, as means over each group. For the surface's own atoms, two numbers are the values before and after the modification. Bonds are judged by distance. A back bond joins two of the starting surface's atoms, other than H and terminal groups, and counts as broken once it's 25% longer or another atom has gone into it. ICOHP (more negative for a stronger covalent bond, and not a bond energy) and the bond order ICOBI come from our DFT code's own, still provisional projection, and compare only between bonds of the same elements. Bader's charges are left out where their basins are in doubt. Löwdin's depend on the projection, and show only trends.", "added_atoms": [{"atoms": "6 Cl, bonded to 1 Ga", "height_over_those_Å": 1.74, "Bader_charge_e": -0.6, "Löwdin_charge_e": -0.27, "Cl–Ga": {"length_Å": 2.171, "ICOHP_eV": -6.59, "ICOBI": 0.89}}, {"atoms": "6 H, bonded to 1 As", "height_over_those_Å": 1.21, "Bader_charge_e": -0.14, "Löwdin_charge_e": 0.09, "H–As": {"length_Å": 1.502, "ICOHP_eV": -6.14, "ICOBI": 0.93}}], "lowest_and_highest_added_atom_over_the_starting_top_Å": [0.91, 1.54], "mean_distance_to_the_nearest_like_added_atom_Å": {"Cl": 3.99, "H": 3.99}, "the_surface's_atoms": [{"atoms": "6 As, bonded to 1 H of the added atoms", "rise_Å": -0.3, "Bader_charge_e": [-0.63, -0.3], "change_of_Löwdin_charge_e": 0.2, "back_bonds_an_atom": {"before": 3.0, "kept": 3.0}, "kept_back_bonds": {"to": "Ga", "length_Å": [2.435, 2.439], "ICOHP_eV": [-5.25, -5.04], "ICOBI": [0.933, 0.802]}}, {"atoms": "6 Ga, bonded to 1 Cl of the added atoms", "rise_Å": 0.46, "Bader_charge_e": [0.68, 1.04], "change_of_Löwdin_charge_e": 0.03, "back_bonds_an_atom": {"before": 3.0, "kept": 3.0}, "kept_back_bonds": {"to": "As", "length_Å": [2.416, 2.437], "ICOHP_eV": [-5.45, -4.98], "ICOBI": [0.938, 0.788]}}], "broken_back_bonds_in_the_cell": 0}, "levels_eV": {"about": "The edges are the highest filled and lowest empty levels on the mesh, from the vacuum over the top face. The whole slab's are often states of its untreated back, so the upper half's take only levels with a third or more of their weight above about the starting slab's middle, and can jump by 1 eV or more as a level crosses that share. They are a thin slab's, which may be surface states, and aren't the bulk's ionisation energy or electron affinity.", "edges": {"r²SCAN+rVV10": {"before": {"whole_slab": [-5.17, -4.08], "upper_half": [-5.17, -4.08]}, "after": {"whole_slab": [-6.23, -4.94], "upper_half": [-6.23, -4.63]}}, "HSE06": {"before": {"whole_slab": [-5.33, -3.91], "upper_half": [-5.33, -3.91]}, "after": {"whole_slab": [-6.47, -4.82], "upper_half": [-6.47, -4.46]}}}, "rise_of_the_vacuum_level_over_the_held_atoms'_potential": {"r²SCAN+rVV10": 1.03, "RPBE": 1.09, "rev-vdW-DF2": 1.06, "HSE06": 1.11}}, "other_structures": {"others_that_r²SCAN+rVV10_relaxed_to_within_0.01_to_0.2_eV_a_cell": 0, "some_with_other_sites_or_bonds (which needn't be the next lowest)": [{"r²SCAN+rVV10_energy_above_this_one_eV_a_cell": 0.73, "added_atoms": "6 Cl bonded to 1 Ga; 5 H bonded to 1 As; 1 H bonded to 1 As, with at least one of those over 0.6 Å above it. Broken bonds of the surface's own: 0."}]}, "structure": {"about": "Relaxed in r²SCAN+rVV10, in Cartesian Å, and without its 36 deepest atoms.", "cell": [[11.98, 0.0, 0.0], [0.0, 11.295, 0.0], [0.0, 0.0, 28.0]], "added": ["Cl 0.00 4.30 12.00", "Cl 7.99 9.95 12.00", "Cl 3.99 9.95 12.00", "Cl 3.99 4.30 12.00", "Cl 0.00 9.95 12.00", "Cl 7.99 4.30 12.00", "H 9.98 2.23 11.37", "H 5.99 7.87 11.37", "H 2.00 2.23 11.37", "H 2.00 7.87 11.37", "H 9.98 7.87 11.37", "H 5.99 2.23 11.37"], "others": ["Ga 11.98 5.60 10.26", "Ga 7.99 11.24 10.26", "Ga 3.99 11.24 10.26", "Ga 3.99 5.60 10.26", "Ga 7.99 5.60 10.26", "Ga 11.98 11.24 10.26", "As 5.99 1.34 10.16", "As 5.99 6.98 10.16", "As 9.98 1.34 10.16", "As 2.00 1.34 10.16", "As 2.00 6.98 10.16", "As 9.98 6.98 10.16", "As 0.00 4.22 8.23", "As 3.99 9.87 8.23", "As 3.99 4.22 8.23", "As 7.99 9.87 8.23", "As 7.99 4.22 8.23", "As 0.00 9.87 8.23", "Ga 9.98 2.82 8.21", "Ga 2.00 8.47 8.21", "Ga 2.00 2.82 8.21", "Ga 5.99 8.47 8.21", "Ga 5.99 2.82 8.21", "Ga 9.98 8.47 8.21"]}, "run_times": ["r²SCAN+rVV10 relaxation of the starting surface in our DFT code, with other functionals' single points (60 atoms): 781 s on 16 vCPUs (AMD EPYC).", "r²SCAN+rVV10 relaxations of a gas in our DFT code, with other functionals' single points, 5 runs (1 to 4 atoms): 89 to 657 s each on 8 vCPUs (AMD EPYC).", "relaxations with the treatment undone, on the learned potential PET-MAD-S (1.6): 23 s on 16 vCPUs (AMD EPYC 9755).", "r²SCAN+rVV10 relaxations of the surfaces that products leave behind, in our DFT code, with other functionals' single points (59 atoms): 2,454 s on 16 vCPUs (AMD EPYC).", "HSE06 single points in our DFT code, from r²SCAN+rVV10's states (60 atoms): 89 s on one H200.", "basin hopping on the learned potentials PET-MAD-XS and PET-MAD-S (1.6), 2 runs (72 atoms): 1,300 to 1,928 s each on 16 vCPUs (AMD EPYC).", "r²SCAN+rVV10 relaxations of a coverage's candidates in our DFT code, with other functionals' single points (72 atoms): 4,974 s on 16 vCPUs (Intel Xeon).", "relaxations with a learned potential, and not DFT, 2 runs (72 atoms): 1 s each on one shared H100.", "r²SCAN+rVV10 relaxations of the surfaces that products leave behind, in our DFT code, with other functionals' single points (70 atoms): 2,769 s on 32 vCPUs (AMD EPYC).", "HSE06 single points in our DFT code, from r²SCAN+rVV10's states (68 atoms): 8,709 s on 32 vCPUs (Intel Xeon).", "a look for atoms to remove, on the learned potential PET-MAD-S (1.6): 25 s on 32 vCPUs (AMD EPYC 9755)."]}